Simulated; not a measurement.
{"formula": "Mg2SnGeP4", "space_group": "I-4", "property": "surface energy and band edges", "of": {"face": "(0 0 1)", "terminations": ["half a plane of P, with MgGe at 1.32 Å beneath it as cut", "half a plane of P, with MgSn at 1.45 Å beneath it as cut"]}, "method": {"name": "r²SCAN on a slab, with HSE06 for the band edges that are marked so", "program": "dft", "known_error": "In our tests on ten faces, ionisation energies were on average 0.4 eV off in HSE06 and 0.8 in r²SCAN, and up to 1.1 and 1.7 too low (MgO), and seven faces' affinities 0.3 and 0.4 eV off on average, and up to 0.9 and 1.2; the surface energy is untested."}, "notes": ["The band edges are the crystal's own, and leave out the face's states in the gap, which either side may hold.", "The cut leaves half of one plane on each side, and a face that ends in a whole plane can have very different values.", "The cut breaks 5.9 Mg–P (2.53 to 2.56 Å), 2.9 Ge–P (2.34 Å) and 2.9 Sn–P (2.52 Å) bonds per nm², for the two new faces together.", "The slab's two sides differ, so its energy and stress are their means, and any pair of numbers is in the order of the terminations.", "The slab is bare and stoichiometric. A learned potential (PET-OMat) chose its cut and starting positions, from which r²SCAN relaxed it, with its middle held. A reconstruction may have been missed.", "The values leave out spin–orbit coupling.", "The remaining notes are on the crystal's structure and ground state.", "The gap in r²SCAN is typically 20 to 30% too narrow, by our tests."], "caution": "Some of these results are doubtful; see the notes after them.", "values": {"mean_surface_energy_J_per_m2": 0.91, "ionisation_energy_eV": [5.72, 5.63], "electron_affinity_eV": [3.84, 3.75], "ionisation_energy_hse06_eV": [5.98, 5.89], "electron_affinity_hse06_eV": [3.71, 3.62], "filled_surface_states_above_valence_top_eV": 0.63, "empty_surface_states_below_conduction_bottom_eV": 0.75, "mean_tensile_surface_stress_averaged_over_directions_N_per_m": 1.1, "outer_atoms_move_out_from_slab_middle_A": [{"P": 0.1}, {"P": 0.03}]}, "structure": {"cell": {"a": 5.827, "c": 11.085}, "sites": [["Mg", "2a", 0, 0, 0], ["Mg", "2c", 0, 0.5, 0.25], ["Sn", "2b", 0, 0, 0.5], ["Ge", "2d", 0, 0.5, 0.75], ["P", "8g", 0.2329, 0.2652, 0.6309]], "relaxed_in": "r²SCAN", "starting_structure": "a calculated one from the Open Quantum Materials Database", "slab": {"atoms": 64, "thickness_A": 22.2, "surface_cell": {"a": 5.83, "b": 11.65, "gamma": 90.0}}}, "ground_state": {"method": "r²SCAN", "program": "dft", "energy_above_hull_meV_per_atom": 7, "magnetic_order": "none"}, "notes_on_the_results": {"notes": ["Relaxing forms new P–P bonds of 2.21 Å.", "It moves Sn atoms by up to 1.0 Å, so the values are of a face that has rearranged, and may no longer end as it was cut.", "The slab has a gap of at most 0.5 eV, because its faces have states of their own or charge passes between them. Moments or a larger reconstruction could widen the gap and lower the energy.", "The face's states suggest that broken Ge–P bonds are left dangling, and a face that rebonds can have a far lower energy and other band edges."]}, "run_times": {"this_property": ["The learned potential PET-OMat, first guess at the structure, which DFT may not use (8 atoms): 12 s on 4 vCPUs (Intel Xeon).", "The learned potential PET-OMat, screening and relaxations of candidate slabs, 3 runs (at most 128 atoms): from 49 s (1 face) to 7.6 min (14 faces) on 16 vCPUs, summing to 10 min.", "r²SCAN single point, 20 runs: from 12 s (16 atoms, 105 k-points) to 5.4 min (64 atoms, 48 k-points, cell with vacuum) on 16 vCPUs (AMD EPYC), summing to 21 min.", "r²SCAN single point, 6 runs: from 10 s (8 atoms, 54 k-points) to 35 s (24 atoms, 9 k-points, cell with vacuum) on 4 vCPUs (AMD EPYC), summing to 1.9 min.", "r²SCAN relaxation in a fixed cell, 6 runs (cell with vacuum): from 22 s (24 atoms, 9 k-points, 7 steps) to 2.8 min (64 atoms, 12 k-points, 7 steps) on 16 vCPUs (AMD EPYC), summing to 6.6 min.", "r²SCAN single point with band energies, 3 runs (cell with vacuum): from 42 s (40 atoms, 9 k-points, bands at 20 k-points) to 2.8 min (64 atoms, 15 k-points, bands at 17 k-points) on 16 vCPUs (AMD EPYC), summing to 6.1 min.", "r²SCAN single point with band energies (8 atoms, 4×4×4 k-mesh, bands at 1 k-point): 9 s on 4 vCPUs (AMD EPYC).", "HSE06 single point with band energies (8 atoms, 4×4×4 k-mesh, bands at 2 k-points): 16 s on 16 vCPUs (AMD EPYC).", "HSE06 single point, 3 runs (cell with vacuum): from 1.9 min (24 atoms, 4 k-points) to 24 min (48 atoms, 6 k-points) on 16 vCPUs (AMD EPYC), summing to 49 min.", "Together these used 25 vCPU-hours.", "These runs were for 5 cuts of its faces together."]}}